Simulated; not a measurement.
{"formula": "C8H5N4NaO4", "space_group": "P-1", "property": "band gap under pressure", "method": {"name": "r²SCAN+rVV10, from cells of slightly less and more volume with the shape and atoms relaxed, at 0 K", "program": "dft", "known_error": "In our tests of r²SCAN on nine mostly stiff crystals without moments, the gap's dE/d ln V was on average 1.0 eV from the measured one and its dE/dP 7 meV per GPa, though a soft crystal's error per GPa can be many times that."}, "notes": ["Its molecules, chains or layers are only weakly bound to one another, so the modulus, and any slope per GPa, is rough.", "The remaining notes are on the crystal's structure and ground state.", "The gap in r²SCAN+rVV10 is typically 20 to 30% too narrow, by our tests."], "caution": "Some of these results are doubtful; see the notes after them.", "values": {"gap_slope_with_pressure_meV_per_GPa": -17.6, "gap_slope_with_log_volume_eV": 0.26, "least_direct_gap_slope_with_log_volume_eV": 0.25, "hydrostatic_bulk_modulus_GPa": 14.9}, "structure": {"cell": {"a": 3.554, "b": 10.099, "c": 14.516, "alpha": 108.26, "beta": 96.14, "gamma": 91.29}, "sites": [["Na", "1a", 0, 0, 0], ["Na", "1b", 0, 0, 0.5], ["C", "2i", 0.0439, 0.4638, 0.2263], ["C", "2i", 0.0668, 0.727, 0.2834], ["C", "2i", 0.1079, 0.5776, 0.7021], ["C", "2i", 0.1357, 0.3588, 0.1329], ["C", "2i", 0.1321, 0.5958, 0.2196], ["C", "2i", 0.1934, 0.7192, 0.713], ["C", "2i", 0.2023, 0.4787, 0.6161], ["C", "2i", 0.2844, 0.5776, 0.1283], ["O", "2i", 0.0823, 0.2328, 0.1076], ["O", "2i", 0.394, 0.6663, 0.0935], ["O", "2i", 0.4705, 0.0512, 0.9034], ["O", "2i", 0.4877, 0.1198, 0.4544], ["N", "2i", 0.0025, 0.8354, 0.3346], ["N", "2i", 0.2862, 0.4345, 0.0806], ["N", "2i", 0.2801, 0.8332, 0.7192], ["N", "2i", 0.2882, 0.3974, 0.5468], ["H", "2i", 0.385, 0.3914, 0.014], ["H", "2i", 0.4207, -0.0166, 0.8382], ["H", "2i", 0.487, 0.8602, 0.1078], ["H", "2i", 0.4997, 0.1049, 0.3856], ["H", "2i", 0.5463, 0.7808, 0.5182]], "relaxed_in": "r²SCAN+rVV10", "starting_structure": "a measured one from the Crystallography Open Database"}, "ground_state": {"method": "r²SCAN+rVV10", "program": "dft", "energy_above_hull_meV_per_atom": 246, "band_gap_eV": 1.79, "magnetic_order": "none"}, "notes_on_the_results": {"notes": ["With 2% less and more volume (steps of 0.02 in ln V), and the shape and atoms relaxed, the pressure changes by +0.33 and −0.27 GPa, which is a bulk modulus of 14.9 GPa. Each 1% of volume changes a by 0.39%, b by 0.20% and c by 0.39%, and the angles too.", "The r²SCAN+rVV10 gap changes by −6 meV when squeezed and by +4 meV when stretched, so dE/d ln V is 0.26 eV and dE/dP is −17.6 meV per GPa.", "The least direct gap changes by −6 meV when squeezed and by +4 meV when stretched, so its dE/d ln V is 0.25 eV and its dE/dP is −17.0 meV per GPa.", "A slope of under 1 eV in the volume is within the method's error, so even its sign is unsure.", "The remaining notes are on the crystal's structure and ground state.", "Its volume ends 6% smaller than in the measured structure from which it began. The calculation leaves out thermal and zero-point expansion."]}, "run_times": {"this_property": ["r²SCAN+rVV10 relaxation in a fixed cell, 11 runs (44 atoms, 108 k-points): from 21 s (1 step) to 92 s (8 steps) on 16 vCPUs (AMD EPYC), summing to 12 min.", "r²SCAN+rVV10 single point with band energies, 3 runs (44 atoms, bands at 49 k-points): from 14 s to 16 s (both of those: 24 k-points) on 16 vCPUs (AMD EPYC), summing to 45 s.", "Together these used 3.3 vCPU-hours."]}}